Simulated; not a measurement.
{"formula": "RuRh4Pd", "space_group": "P4/mmm", "property": "Bader charges", "method": {"name": "r²SCAN, with Bader's analysis of the density", "program": "our DFT code", "known_error": "In our tests on over 100 crystals, our DFT code's and VASP's mean charges of an element differed by 0.01 e in the median, and by about 0.3 e at most, in perchlorates, where our DFT code's match a calculation with all the electrons."}, "notes": ["Sites are numbered by element in the order of the structure's list, and are given only where an element's atoms differ by 0.05 e or more.", "A Bader charge is not an oxidation state: in a salt it's usually smaller, and in an alloy it also counts how the atoms share the space.", "Our own script averages the atoms' charges, and gives any maximum of the density on a bond between two like atoms of a non-metal or metalloid to those atoms.", "Electrons between the atoms, as in an electride, count as an atom's unless the density has a maximum there."], "caution": "The crystal's structure or ground state is in some doubt; see the notes after the results.", "values": {"mean_charges_e": {"Ru": 0.17, "Rh": -0.03, "Pd": -0.06}, "charges_of_unlike_sites_e": {"Rh1": 0.0, "Rh2": -0.05}, "mean_basin_volumes_Å3": {"Ru": 13.4, "Rh": 13.9, "Pd": 14.2}}, "structure": {"cell": {"a": 2.688, "c": 11.522}, "sites": [["Ru", "1a", 0, 0, 0], ["Rh", "2g", 0, 0, 0.328], ["Rh", "2h", 0.5, 0.5, 0.1624], ["Pd", "1d", 0.5, 0.5, 0.5]], "relaxed_in": "r²SCAN", "starting_structure": "a calculated one from the Alexandria database"}, "ground_state": {"method": "r²SCAN", "program": "our DFT code", "energy_above_hull_meV_per_atom": 53, "magnetic_order": "ferromagnetic", "kind_of_order_is_decided_in_this_method": false}, "notes_on_the_results": {"notes": ["The remaining notes are on the crystal's structure and ground state.", "The magnetic order is undecided, since the lowest states are too close to rank with confidence. DFT often gives a metal weak moments that the real one lacks, so this one's may not be real."]}, "run_times": {"this_property": ["Our DFT code, r²SCAN single point with Bader charges (6 atoms, 1,296 k-points, spin-polarised): 1.9 min on 4 vCPUs (Intel Xeon)."]}}